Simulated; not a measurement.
{"formula": "Mg2Al2Te2S3", "space_group": "P-3m1", "property": "Raman spectrum", "method": {"name": "harmonic modes at Γ, from force constants by displacements in r²SCAN+rVV10, and Born charges and Raman tensors by perturbation theory in r²SCAN, with Placzek's formula for a powder's areas at 532 nm and 300 K, off resonance", "program": "The DFT code, with our own scripts for the modes, their symmetries and their areas", "known_error": "In our tests on 40 insulators, half of 110 measured Raman lines were met within 1.4%, and nine in ten within 7%; the line of largest area was the one that is measured strongest in 8 of 10 crystals (whose spectra we took from memory), and no efficiency was set against a measured one."}, "notes": ["Strongest means of largest area. Widths aren't calculated, and a narrow line may stand taller.", "Only a few kinds of bond are examined in naming a mode's motion, so it may also stretch others.", "The values leave out spin–orbit coupling.", "The remaining notes are on the crystal's structure and ground state.", "The gap in r²SCAN+rVV10 is typically 20 to 30% too narrow, by our tests.", "With spin–orbit coupling a gap in r²SCAN+rVV10 is usually too narrow, so it needn't be nearer the real one than the gap without."], "structure": {"cell": {"a": 3.939, "c": 16.065}, "sites": [["Mg", "2d", "1/3", "2/3", 0.0915], ["Al", "2d", "1/3", "2/3", 0.6945], ["Te", "2d", "1/3", "2/3", 0.3868], ["S", "1a", 0, 0, 0], ["S", "2d", "1/3", "2/3", 0.8296]], "relaxed_in": "r²SCAN+rVV10", "starting_structure": "a calculated one, made by putting other elements into a structure from the Materials Project or the Crystallography Open Database and relaxing it with the learned potential PET-OMat"}, "values": {"lines_allowed_by_symmetry": 8, "strongest_line_cm-1": 68, "strongest_line_percent_of_area": 48, "strongest_line_efficiency_1e-9_per_cm_per_sr": 1300, "total_efficiency_1e-9_per_cm_per_sr": 2700, "lines": [{"frequency_cm-1": 32, "symmetry": "Eg", "area_percent_of_strongest": null, "kinetic_energy_and_motion": "Te 81%, Al 16%"}, {"frequency_cm-1": 68, "symmetry": "A1g", "area_percent_of_strongest": 100, "kinetic_energy_and_motion": "Te 78%"}, {"frequency_cm-1": 93, "symmetry": "Eg", "area_percent_of_strongest": 18, "kinetic_energy_and_motion": "S 59%, Mg 38%"}, {"frequency_cm-1": 226, "symmetry": "A1g", "area_percent_of_strongest": 48, "kinetic_energy_and_motion": "S 40%, Mg 24%, Te 19%; shifts AlS groups"}, {"frequency_cm-1": 228, "symmetry": "Eg", "area_percent_of_strongest": 4, "kinetic_energy_and_motion": "Mg 61%, S 38%; stretches Mg–S"}, {"frequency_cm-1": 279, "symmetry": "Eg", "area_percent_of_strongest": 3, "kinetic_energy_and_motion": "Al 83%, Te 16%; stretches Al–Te"}, {"frequency_cm-1": 330, "symmetry": "A1g", "area_percent_of_strongest": 24, "kinetic_energy_and_motion": "Mg 74%; stretches Mg–S"}, {"frequency_cm-1": 569, "symmetry": "A1g", "area_percent_of_strongest": 11, "kinetic_energy_and_motion": "Al 61%, S 38%; stretches Al–S"}], "optical_modes_by_where_symmetry_allows_them": {"Raman": "4A1g + 4Eg", "infrared": "4A2u + 4Eu"}, "mean_electronic_permittivity": 5.61}, "ground_state": {"method": "r²SCAN+rVV10", "program": "dft", "energy_above_hull_meV_per_atom": 34, "magnetic_order": "none"}, "notes_on_the_results": {"notes": ["Its lines under 50 cm⁻¹ aren't counted among the strongest, in the shares or in the efficiencies. They lie close to the laser's own line, and their areas go nearly as the inverse square of an unsure frequency. As calculated, and in percent of the strongest line above 50 cm⁻¹, the area is 19 at 32 cm⁻¹.", "In the vibration at 68 cm⁻¹, with the largest move of an atom taken as 0.1 Å, the first-order changes of length include +0.02 Å for Mg–S (2.60 to 2.71 Å long).", "For the three strongest lines above 50 cm⁻¹, the sites with at least 15% of the kinetic energy are: Te (78%) in the A1g line at 68 cm⁻¹; S2 (40%), Mg (24%), Te (19%) and Al (17%) in the A1g line at 226 cm⁻¹; Mg (74%) in the A1g line at 330 cm⁻¹. An element's sites are numbered in the structure's order.", "A separate calculation of its harmonic spectrum, by frozen waves, found no imaginary mode at its own wavevectors."]}, "run_times": {"this_property": ["r²SCAN+rVV10 finite-difference Γ-point phonons with their ground state (9 atoms, 72 k-points): 23 s on 16 vCPUs (Intel Xeon).", "r²SCAN DFPT permittivity and Born charges with their ground state (9 atoms, 72 k-points, 300-point k-mesh for the density and further k-points of its own for the field's response): 52 s on 4 vCPUs (Intel Xeon 6975P-C).", "r²SCAN DFPT Raman tensors and χ⁽²⁾ with their ground state (9 atoms, 16 k-points, 363-point k-mesh for the density and further k-points of its own for the field's response): 89 s on 16 vCPUs (Intel Xeon).", "Together these used 33 vCPU-minutes."]}}